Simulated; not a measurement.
{"material": "amorphous SiO₂/largely crystalline HfO₂ with an oxide layer of 75% B and 25% Sn", "family": "dipole layers between amorphous silica and largely crystalline hafnia", "design": {"dopant": "Sn", "codopant": "B", "share": 75}, "added_cations_1e14_per_cm2": {"B": 5.44, "Sn": 1.81}, "method": "Learned potentials made this structure. NEP89 quenched the two films, and PET-MAD relaxed them, and then, with every mass set to 25 u, melted the middle of the stack at 5000 K, held it at 3200 K for 4.5 ps, cooled it to 1400 K in 9 ps and then to 100 K, and relaxed it. r²SCAN at 500 eV (PAW, Γ point, dipole correction) then relaxed it for up to 12 steps, towards 0.12 eV/Å. Atoms tagged 0 stayed where the potentials put them, and those tagged 2 moved as one body. The undoped stacks' and crystalline oxides' values were calculated beforehand in the DFT code, with the same PAW files. A threshold shift is the vacuum step of a blank, which is the same stack with a layer of HfO₂, less this stack's.", "check_against_measurements": "This method missed its check: for six elements, differences between mean shifts were 0.32 V off, where 0.25 was allowed and predicting no change gives 0.44. That supports a large change's direction, and not its size. The other quantities are unchecked. No measured shift was compared for B. No measured shift was compared for Sn.", "limits": "There is no silicon channel, gate metal or fixed charge, and the layer was put at the interface by hand. The potentials have no explicit long-range electrostatics. PET-MAD's energies favour large dipoles more than r²SCAN's do, so it probably exaggerates differences between layers. The slab's free faces can set its gap. The melt's height is fixed by an assumed volume for each oxide, which the added thickness mostly repeats.", "note": "This is one small glass. Its step scatters from glass to glass by 0.6 to 1.2 V, depending on the layer, so only the mean of many is a prediction. A state's shares are as the DFT code divides it among the atoms, and another division would give other shares.", "zero_of_the_shifts": "The blank only adds HfO₂ to HfO₂, which should shift nothing, yet its vacuum step lies 0.26 ± 0.05 V from that of the stack with no layer, for an unknown cause. So the zero of these shifts is unsure by about that much, and those from the blank were mostly more negative than the measured ones. This layer's mean shift is negative from the blank and positive from the stack with no layer, so the calculation doesn't show which way it moves a threshold.", "threshold_shift_of_all_cells_V": {"mean": -0.013, "standard_error": 0.08, "cells": 111, "mean_from_the_stack_with_no_layer": 0.24}, "r2SCAN": {"vacuum_step_hafnia_less_silica_eV": -1.115, "slab_gap_eV": 3.878, "highest_filled_state_shares": {"Si": 0.0, "O": 0.96, "Hf": 0.04, "B": 0.0, "Sn": 0.0}, "lowest_empty_state_shares": {"Si": 0.01, "O": 0.56, "Hf": 0.12, "B": 0.02, "Sn": 0.29}, "threshold_shift_V": 0.154, "largest_force_left_eV_per_angstrom": 0.091, "dopants": {"B": {"effective_coordination_number": 2.95, "oxygen_bond_angstrom": 1.372, "share_of_its_oxygens_on_Si": 0.33, "share_of_its_oxygens_on_Hf": 0.61}, "Sn": {"effective_coordination_number": 4.92, "oxygen_bond_angstrom": 2.023, "share_of_its_oxygens_on_Si": 0.1, "share_of_its_oxygens_on_Hf": 0.8}}, "Si_O_Si_bridges": 42, "oxygens_on_one_Si": 12, "O_O_bonds": 0}, "structure_from_the_learned_potentials": {"cell_angstrom": [10.5, 10.5, 29.0], "elements": "Si O Si O O Si Si O Si O O O O Si O Si O O O O Si O Si O O Si Si Si O O O O Si O O Si O O O Si O O O Si O Si O O O O O O O Si Si O O O O O O O Si Si Si O Si O O Si O O Hf Hf Hf Hf Hf O O O Hf Hf O Hf Hf O O O O O O Hf O O O O O O Hf Hf O Hf O O O O O O Hf O O O Hf O Hf O Hf Hf O O O O O Hf O Hf O O O O O Hf Hf O Hf Hf O O O O O O O O O O B O O O B O O B Sn O O O O B B O O Sn B", "tags": "111100101001000000000101111000010101001010100010101100110001111111110011222122222111221121121212111112121112121222121121221212121221122121112122111111111111111111111", "positions_angstrom": [[7.172, 4.805, 9.151], [4.571, 3.268, 12.005], [0.795, 1.497, 11.406], [9.866, 2.262, 11.513], [0.617, 8.298, 5.867], [5.634, 7.336, 8.547], [5.964, 3.906, 11.537], [6.863, 6.361, 8.997], [7.076, 6.563, 12.694], [8.092, 10.269, 7.943], [0.619, 5.64, 6.002], [4.82, 7.825, 9.84], [3.835, 1.949, 5.376], [0.667, 4.243, 6.833], [4.625, 6.351, 7.721], [8.202, 0.136, 6.349], [4.425, 3.103, 7.618], [7.179, 9.641, 5.537], [0.771, 4.534, 8.431], [8.822, 2.155, 8.577], [4.677, 1.736, 8.456], [5.951, 4.08, 9.924], [8.435, 2.931, 7.21], [2.457, 8.966, 9.88], [3.873, 0.814, 12.54], [0.052, 9.286, 12.231], [3.61, 2.066, 11.496], [1.352, 7.004, 6.463], [7.817, 1.752, 6.226], [5.42, 7.312, 5.375], [9.778, 3.491, 6.51], [10.479, 9.086, 10.601], [3.579, 0.453, 6.02], [7.257, 2.99, 11.903], [2.006, 3.444, 6.4], [3.323, 7.714, 10.489], [9.753, 10.49, 5.868], [1.272, 7.04, 8.096], [0.063, 6.21, 10.357], [5.799, 8.831, 5.941], [3.597, 7.88, 12.076], [2.869, 7.014, 5.914], [0.783, 0.24, 12.45], [7.788, 0.97, 8.992], [6.238, 1.427, 8.78], [0.658, 9.84, 6.364], [6.268, 7.828, 13.215], [2.009, 0.063, 5.81], [6.068, 5.383, 12.195], [0.725, 9.852, 7.974], [7.964, 0.726, 10.577], [4.069, 10.107, 14.59], [3.978, 0.544, 7.598], [3.627, 3.347, 6.222], [9.242, 5.711, 11.096], [1.089, 0.834, 9.953], [5.976, 8.555, 7.534], [4.214, 4.76, 5.623], [7.401, 4.099, 7.733], [0.924, 8.066, 12.904], [4.884, 6.844, 15.296], [3.968, 1.748, 9.942], [2.477, 8.034, 18.353], [1.214, 5.928, 9.267], [8.332, 1.78, 11.778], [2.602, 6.268, 10.086], [1.072, 9.758, 9.556], [2.284, 4.554, 14.914], [4.566, 9.791, 5.459], [4.319, 6.324, 6.119], [8.501, 4.708, 10.064], [2.045, 2.494, 11.66], [6.859, 4.398, 22.093], [9.446, 2.644, 23.192], [4.196, 9.647, 23.184], [4.296, 0.352, 17.125], [9.448, 9.644, 23.189], [8.3, 0.898, 23.617], [5.45, 6.145, 21.608], [2.728, 6.147, 21.804], [1.612, 4.398, 22.096], [8.857, 2.185, 19.661], [7.179, 0.945, 20.015], [6.683, 5.802, 15.993], [9.446, 6.143, 23.191], [5.49, 4.4, 23.568], [0.221, 3.97, 16.872], [4.859, 4.519, 16.177], [0.24, 7.9, 23.558], [6.123, 9.774, 17.286], [9.321, 3.85, 14.481], [1.613, 7.898, 22.088], [1.455, 8.397, 19.572], [8.298, 4.398, 23.62], [10.177, 9.479, 17.404], [0.239, 4.393, 23.565], [8.417, 2.034, 17.772], [2.516, 7.461, 14.631], [0.466, 5.243, 18.381], [10.06, 9.285, 19.441], [2.699, 9.257, 17.277], [6.862, 7.892, 22.089], [7.704, 7.53, 16.1], [2.725, 2.65, 21.808], [1.891, 6.72, 17.488], [4.499, 0.216, 19.011], [6.547, 7.743, 20.004], [0.201, 2.64, 21.61], [1.814, 2.882, 15.921], [7.98, 6.143, 21.798], [3.877, 7.532, 18.976], [5.447, 2.656, 21.608], [6.863, 0.897, 22.09], [2.725, 9.648, 21.796], [3.187, 5.817, 15.981], [5.489, 0.899, 23.556], [4.39, 8.207, 13.835], [6.204, 9.748, 19.425], [8.299, 7.89, 23.617], [6.785, 4.69, 20.002], [7.975, 2.649, 21.803], [3.049, 7.901, 23.615], [0.14, 1.684, 15.774], [4.196, 2.649, 23.194], [9.78, 6.861, 18.9], [1.61, 0.897, 22.09], [7.851, 5.729, 13.97], [3.049, 0.896, 23.615], [9.417, 4.208, 19.352], [0.198, 9.648, 21.604], [5.49, 7.898, 23.561], [8.048, 9.271, 16.741], [5.146, 6.106, 19.598], [3.049, 4.401, 23.625], [4.198, 6.148, 23.194], [8.067, 5.783, 18.934], [5.448, 9.643, 21.601], [10.199, 0.753, 19.615], [1.731, 4.433, 19.744], [6.24, 6.178, 17.918], [0.205, 6.143, 21.611], [8.201, 1.049, 13.199], [0.239, 0.892, 23.564], [7.972, 9.645, 21.807], [8.386, 10.235, 15.085], [8.198, 6.881, 11.567], [2.855, 4.286, 18.919], [6.857, 3.566, 15.753], [8.166, 9.266, 18.827], [8.369, 5.084, 17.073], [1.452, 8.233, 14.169], [2.791, 1.65, 14.544], [5.059, 2.111, 16.554], [8.936, 4.826, 13.667], [8.916, 3.188, 16.284], [9.601, 4.972, 12.487], [0.962, 9.291, 14.856], [9.117, 9.365, 12.971], [2.574, 4.233, 17.551], [5.559, 3.307, 16.184], [3.544, 0.74, 13.893], [4.077, 4.456, 19.395], [2.397, 1.289, 17.151], [1.053, 10.458, 16.401], [8.581, 10.365, 13.757]]}, "structure_after_r2SCAN": {"cell_angstrom": [10.5, 10.5, 29.0], "elements": "Si O Si O O Si Si O Si O O O O Si O Si O O O O Si O Si O O Si Si Si O O O O Si O O Si O O O Si O O O Si O Si O O O O O O O Si Si O O O O O O O Si Si Si O Si O O Si O O Hf Hf Hf Hf Hf O O O Hf Hf O Hf Hf O O O O O O Hf O O O O O O Hf Hf O Hf O O O O O O Hf O O O Hf O Hf O Hf Hf O O O O O Hf O Hf O O O O O Hf Hf O Hf Hf O O O O O O O O O O B O O O B O O B Sn O O O O B B O O Sn B", "tags": "111100101001000000000101111000010101001010100010101100110001111111110011222122222111221121121212111112121112121222121121221212121221122121112122111111111111111111111", "positions_angstrom": [[7.18, 4.803, 9.152], [4.64, 3.153, 12.028], [0.84, 1.412, 11.433], [9.91, 2.165, 11.548], [0.617, 8.298, 5.867], [5.634, 7.336, 8.547], [6.008, 3.828, 11.538], [6.863, 6.361, 8.997], [7.138, 6.453, 12.686], [8.092, 10.269, 7.943], [0.619, 5.64, 6.002], [4.825, 7.837, 9.825], [3.835, 1.949, 5.376], [0.667, 4.243, 6.833], [4.625, 6.351, 7.721], [8.202, 0.136, 6.349], [4.425, 3.103, 7.618], [7.179, 9.641, 5.537], [0.771, 4.534, 8.431], [8.822, 2.155, 8.577], [4.677, 1.736, 8.456], [5.983, 4.043, 9.932], [8.435, 2.931, 7.21], [2.456, 8.924, 9.87], [3.953, 0.669, 12.471], [0.067, 9.184, 12.165], [3.658, 1.971, 11.505], [1.352, 7.004, 6.463], [7.817, 1.752, 6.226], [5.42, 7.312, 5.375], [9.778, 3.491, 6.51], [10.463, 9.05, 10.535], [3.579, 0.453, 6.02], [7.325, 2.952, 11.903], [2.006, 3.444, 6.4], [3.334, 7.677, 10.458], [9.753, 10.49, 5.868], [1.272, 7.04, 8.096], [0.099, 6.209, 10.344], [5.799, 8.831, 5.941], [3.619, 7.807, 12.038], [2.869, 7.014, 5.914], [0.825, 0.117, 12.433], [7.788, 0.97, 8.992], [6.238, 1.427, 8.78], [0.658, 9.84, 6.364], [6.327, 7.705, 13.226], [2.009, 0.063, 5.81], [6.091, 5.31, 12.186], [0.725, 9.852, 7.974], [7.98, 0.696, 10.563], [4.132, 9.904, 14.513], [3.978, 0.544, 7.598], [3.627, 3.347, 6.222], [9.301, 5.654, 11.07], [1.127, 0.798, 9.96], [5.976, 8.555, 7.534], [4.214, 4.76, 5.623], [7.401, 4.099, 7.733], [0.931, 7.916, 12.762], [4.882, 6.581, 15.199], [3.972, 1.731, 9.934], [2.499, 7.748, 18.2], [1.236, 5.916, 9.25], [8.366, 1.709, 11.784], [2.639, 6.229, 10.044], [1.081, 9.731, 9.54], [2.264, 4.296, 14.776], [4.566, 9.791, 5.459], [4.319, 6.324, 6.119], [8.532, 4.691, 10.028], [2.097, 2.392, 11.717], [6.886, 4.073, 21.924], [9.473, 2.32, 23.022], [4.223, 9.322, 23.015], [4.303, 0.097, 17.022], [9.476, 9.32, 23.02], [8.326, 0.574, 23.448], [5.477, 5.821, 21.439], [2.755, 5.822, 21.634], [1.639, 4.073, 21.926], [8.853, 1.893, 19.488], [7.203, 0.62, 19.843], [6.674, 5.526, 15.868], [9.472, 5.819, 23.021], [5.517, 4.076, 23.398], [0.208, 3.693, 16.735], [4.858, 4.226, 15.983], [0.267, 7.575, 23.388], [6.122, 9.504, 17.152], [9.338, 3.607, 14.331], [1.64, 7.573, 21.918], [1.478, 8.112, 19.416], [8.325, 4.073, 23.45], [10.198, 9.214, 17.273], [0.266, 4.068, 23.396], [8.44, 1.742, 17.595], [2.517, 7.225, 14.496], [0.445, 4.962, 18.25], [10.065, 8.984, 19.297], [2.723, 8.987, 17.14], [6.888, 7.568, 21.92], [7.682, 7.272, 16.003], [2.752, 2.325, 21.638], [1.903, 6.437, 17.355], [4.517, -0.06, 18.899], [6.603, 7.388, 19.827], [0.228, 2.315, 21.44], [1.809, 2.622, 15.796], [8.007, 5.819, 21.628], [3.907, 7.259, 18.82], [5.474, 2.331, 21.439], [6.89, 0.573, 21.92], [2.752, 9.324, 21.627], [3.186, 5.536, 15.832], [5.516, 0.574, 23.387], [4.417, 8.004, 13.798], [6.21, 9.43, 19.274], [8.326, 7.566, 23.448], [6.788, 4.383, 19.84], [8.002, 2.325, 21.633], [3.076, 7.577, 23.445], [0.155, 1.409, 15.617], [4.223, 2.324, 23.024], [9.784, 6.58, 18.767], [1.637, 0.573, 21.92], [7.913, 5.542, 13.905], [3.076, 0.571, 23.446], [9.414, 3.925, 19.207], [0.225, 9.324, 21.434], [5.517, 7.573, 23.391], [8.051, 9.007, 16.62], [5.134, 5.791, 19.446], [3.076, 4.076, 23.455], [4.225, 5.823, 23.024], [8.05, 5.518, 18.807], [5.475, 9.319, 21.432], [10.187, 0.463, 19.455], [1.732, 4.125, 19.582], [6.215, 5.848, 17.772], [0.232, 5.818, 21.441], [8.196, 0.938, 13.183], [0.266, 0.568, 23.394], [7.999, 9.32, 21.638], [8.388, 10.041, 15.008], [8.257, 6.803, 11.575], [2.854, 3.99, 18.758], [6.872, 3.286, 15.598], [8.176, 8.948, 18.686], [8.38, 4.818, 16.934], [1.467, 8.019, 14.038], [2.821, 1.403, 14.468], [5.085, 1.838, 16.43], [8.99, 4.643, 13.574], [8.909, 2.933, 16.127], [9.688, 4.867, 12.424], [0.96, 9.047, 14.753], [9.126, 9.26, 12.881], [2.585, 3.949, 17.39], [5.57, 3.026, 16.026], [3.609, 0.534, 13.812], [4.075, 4.151, 19.234], [2.386, 1.036, 17.066], [1.07, 10.211, 16.288], [8.585, 10.233, 13.692]]}, "run_times": ["melt and quench of 2 cells with the learned potential PET-MAD, 64 runs (165 atoms): 3,891 to 7,274 s each on 4 vCPUs (AMD EPYC).", "r²SCAN relaxation, 127 runs (165 atoms): 132 to 909 s each on 16 vCPUs (AMD EPYC, Intel Xeon).", "HSE06 single point, 4 runs (165 atoms): 714 to 772 s each on 16 vCPUs (Intel Xeon)."]}